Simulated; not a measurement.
{"formula": "Sr2Pd4Ga3Ge", "space_group": "P-4m2", "property": "relaxed structure and formation energy", "method": {"name": "r²SCAN", "program": "dft", "known_error": "On alloys and other crystals with few anions or none in our tests, it missed measured formation enthalpies by 0.05 eV per atom and volumes by 1.5% on average. Its competing phases and elements may have used any of our builds. Put on one zero, their energies agreed within 0.13 meV per atom in nine of ten, but about one magnetic run in fifty ended in another state."}, "notes": ["A learned potential took the relaxation's first steps, and DFT finished it. No distortion of lower symmetry was looked for, except any that an order of spins or orbitals brings, so the crystal may be unstable against one.", "The hull is built from a list of measured and predicted phases of these elements, in the same method. Most of those were relaxed by a learned potential and then loosely by DFT, which in a few left the potential's cell as it was.", "In our tests the cohesive energies of 22 transition metals missed by 0.4 eV per atom on average, and a compound carries its elements' errors in proportion.", "The states at the Fermi level are averaged over about 0.1 eV.", "A label such as Pd1 counts that element's sites, in the structure's order.", "Our list of phases has no other structure of this formula, so none was compared."], "structure": {"cell": {"a": 4.464, "c": 9.989}, "sites": [["Sr", "2g", 0, 0.5, 0.2485], ["Pd", "1a", 0, 0, 0], ["Pd", "1b", 0.5, 0.5, 0], ["Pd", "2g", 0, 0.5, 0.6256], ["Ga", "1c", 0.5, 0.5, 0.5], ["Ga", "2g", 0, 0.5, 0.8802], ["Ge", "1d", 0, 0, 0.5]], "relaxed_in": "r²SCAN", "before_relaxation": {"source": "a calculated one from the Alexandria database", "space_group": "P-4m2", "cell": {"a": 4.497, "c": 10.105}, "sites": [["Sr", "2g", 0, 0.5, 0.2483], ["Pd", "1a", 0, 0, 0], ["Pd", "1b", 0.5, 0.5, 0], ["Pd", "2g", 0, 0.5, 0.6261], ["Ga", "1c", 0.5, 0.5, 0.5], ["Ga", "2g", 0, 0.5, 0.8788], ["Ge", "1d", 0, 0, 0.5]]}}, "values": {"formation_energy_eV_per_atom": -0.736, "energy_above_hull_meV_per_atom": 44, "cohesive_energy_eV_per_atom": 3.97, "band_gap_eV": 0.0, "states_at_fermi_level_per_eV_per_atom": 0.45, "unenhanced_sommerfeld_coefficient_mJ_per_K2_per_mol_of_atoms": 1.07, "density_g_per_cm3": 7.37, "volume_Å3_per_atom": 19.9, "magnetic_order": "none", "dimensions_of_bonding": 3, "is_polar": false, "nearest_neighbours_Å": {"Pd–Ga": 2.53, "Pd–Ge": 2.56, "Sr–Pd": 3.34}, "neighbours": {"Sr": "8 Pd (4 at 3.34 and 4 at 3.40 Å), 7 Ga (2 at 3.36, 4 at 3.41 and 1 at 3.68 Å) and 2 Ge at 3.36 Å", "Pd1 and Pd2": "4 Ga at 2.53 Å, 4 Pd at 3.16 Å and 4 Sr at 3.34 Å", "Pd3": "3 Ga (1 at 2.54 and 2 at 2.56 Å), 2 Ge at 2.56 Å and 4 Sr at 3.40 Å", "Ga1": "4 Pd at 2.56 Å, 4 Ge at 3.16 Å and 4 Sr at 3.36 Å", "Ga2": "5 Pd (4 at 2.53 and 1 at 2.54 Å) and 5 Sr (4 at 3.41 and 1 at 3.68 Å)", "Ge": "4 Pd at 2.56 Å, 4 Ga at 3.16 Å and 4 Sr at 3.36 Å"}, "shortest_distances_of_other_pairs_Å": {"Ga–Ga": 3.96}, "lowest_mixture_of_other_formulas": [{"formula": "SrPd3Ga2", "space_group": "P6/mmm", "share_of_atoms": 0.667, "formation_energy_eV_per_atom": -0.812, "structure_is_from": "OQMD"}, {"formula": "Sr2PdGe3", "space_group": "Fmmm", "share_of_atoms": 0.2, "formation_energy_eV_per_atom": -0.753, "structure_is_from": "Alexandria"}, {"formula": "SrPdGa3", "space_group": "Cmcm", "share_of_atoms": 0.111, "formation_energy_eV_per_atom": -0.659, "structure_is_from": "the Materials Project"}, {"formula": "PdGa", "space_group": "P2_13", "share_of_atoms": 0.022, "formation_energy_eV_per_atom": -0.656, "structure_is_from": "the Materials Project"}], "energy_above_that_mixture_meV_per_atom": 44}, "notes_on_the_results": {"notes": ["The formation energy is relative to fcc Sr (ferromagnetic in r²SCAN, unlike the real metal; the moments lower that metal by about 8 meV per Sr atom), fcc Pd (ferromagnetic in r²SCAN, unlike the real metal; the moments lower that metal by about 10 meV per Pd atom), α-Ga and diamond Ge.", "No lower state came from starting with parallel or opposed spins."]}, "run_times": {"relaxation_and_ground_state": ["The learned potential PET-MAD, first guess at the structure, which DFT may not use (10 atoms): 8 s on 4 vCPUs (AMD EPYC).", "r²SCAN single point, 11 runs (10 atoms): from 15 s (192 k-points, light settings) to 46 s (192 k-points, spin-polarised, light settings) on 4 vCPUs (AMD EPYC), summing to 5.0 min.", "r²SCAN single point, 2 runs (20 atoms, spin-polarised, light settings): 18 s (98 k-points) and 26 s (96 k-points) on 16 vCPUs (AMD EPYC).", "r²SCAN relaxation (10 atoms, 196 k-points, 5 steps): 15 s on 16 vCPUs (AMD EPYC).", "r²SCAN single point with band energies (10 atoms, 256 k-points, bands at 115 k-points): 16 s on 16 vCPUs (AMD EPYC).", "Together these used 40 vCPU-minutes."]}}